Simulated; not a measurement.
{"material": "Hf0.5Zr0.5O2 with Ca on 6.25% of the cation sites and compensating vacancies on 3.12% of the O sites, as a (001) film at 0% biaxial strain", "series": ["Hf0.5Zr0.5O2 with n Ca on cation sites and n anion vacancies, in a cell of 32 formula units, as a (001) film at 0% strain: the number n changes", "Hf0.5Zr0.5O2 with 2 X on cation sites and 2 anion vacancies, in a cell of 32 formula units, as a (001) film at 0% strain: the element X changes", "Fluorite oxides with 2 Ca on cation sites and 2 anion vacancies, in a cell of 32 formula units, as a (001) film at 0% strain: the host changes", "Hf0.5Zr0.5O2 with 2 Ca on cation sites and 2 anion vacancies, in a cell of 32 formula units, as a (001) film: the strain changes"], "method": "Plane-wave PAW DFT in our DFT code, with static nuclei, in a neutral periodic cell of 32 formula units, Hf15Zr15Ca2O62. Structures were searched with the learned potential PET-MAD, which also proposed the steps, and relaxed on r²SCAN+rVV10's forces at the k-point (¼, ¼, ¼). Values in r²SCAN, PBEsol and LDA are each relaxed again in that functional, on its own lattice, and HSE06's are single points on the r²SCAN+rVV10 structures. Energies, gaps and charges are taken on four k-points that include Γ, after a search for lower electronic states, which also tries spin in the main method, and in the others if the gap is narrow. A gap is between the last filled and the first empty level there, a defect's included. The smooth cutoff is centred at 570 eV, or 510 eV in HSE06. The film is a bulk cell with no surfaces, whose plane is held at this strain from the same composition's stress-free polar phase (positive is tensile). It can stretch and shear out of that plane. The polar phase's long axis is a, its polar and spacer layers alternate along b, and its polar axis is c. Space groups are those of the pure oxides. Each phase was tested for a plateau by relaxing its atoms further, towards 0.001 eV/Å, and then its cell if they moved, and any fall of over 0.5 meV per formula unit was kept. The cations are in one fixed quasi-random arrangement. Coordinations are Hoppe's effective ones, with their weighted bond lengths. PET-MAD tried each compensating vacancy or guest anion on each site in turn, separately in each stress-free phase. With several such vacancies that reaches only a few of their arrangements, so a phase's lowest one may lie several to tens of meV per formula unit under the one that is given. The search for the tetragonal phase leans against forms in which Hf and Zr lose their eighth bond, and of two searches for a sevenfold phase, one that keeps it whole is preferred to one that half collapses. Each rival phase is clamped to the same plane, in the lowest of the orientations that fit it best. The polar phase has the film's named orientation, and is listed again in its own lowest one, which is the fair match for its rivals. Lattices are in the first one's axes. The orientations that are tried follow the pure phase's shape and symmetry, so with dopants or vacancies an untried one can lie lower. The other methods keep the main one's orientations, which needn't be their lowest, as the functionals differ in how far they favour a denser one. A phase that wasn't found may last in an orientation that fits less well. Two cells' levels are lined up by the mean electrostatic potential at their O atoms. There is no vibrational, surface or interface energy.", "known_errors": ["The checks against measurements give mean differences, for r²SCAN+rVV10 unless another method is named. Our marks were set beforehand. A value's is in brackets, and changes between compositions or stresses have to be within 50% of their size, with 80% going the right way.", "The polar phase's lattice constants, against measured ones of HfO2 with Ce, Y or Zr and of ZrO2: 0.6% off on 16 values (mark 1%). This met our marks.", "The HSE06 gap, against a film of Hf0.5Zr0.5O2: 6% too high on 1 value (mark 10%). This met our marks.", "The tetragonal phase's energy over the monoclinic's at 0 K, against the heats of that change in hot HfO2 and ZrO2: 28% too high on 2 values (mark 30%); the change is 98% off. This missed our marks.", "Whether the dopants with which one lab found a high remanent polarisation (Y, La, Sr, Ba, Nd, Sm and Er) favour polar over monoclinic HfO2, at 6.25%, more than those with a low one (Al, Ga, In, Mg, Co and Ni): 42 of 42 pairs go the right way. This met our marks. The order within either group wasn't tested.", "Which way HfO2's phases move with more Y, Sr, Ba, Mg or Ce, against experiment: 5 of 6 go the right way. This met our marks. The wrong one is Mg's.", "Other dopants weren't checked, nor the effects of vacancies or strain.", "VASP's r²SCAN+rVV10 differs by 6% on 23 energies (of 36 meV per formula unit on average).", "In undoped crystals, on 33 energies (of 47 meV per formula unit on average), the differences from the RPA are 6% for r²SCAN+rVV10, 33% for r²SCAN, 13% for PBEsol, 35% for LDA and 50% for HSE06.", "A doped cell's stress-free phases are searched twice, the second time harder. So a lower form may remain.", "Another quasi-random arrangement of the dopants changed 84 energies between phases by 24% on average, and 28 meV per formula unit at most."], "doubts": ["Some of these results are doubtful; see the notes after them."], "energy_over_the_polar_phase_meV_per_formula_unit": {"monoclinic (P2₁/c)": {"r²SCAN+rVV10": -19.8, "r²SCAN": -33.1, "PBEsol": -35.3, "LDA": -24.0, "HSE06": -42.0, "methods_agree_on_the_sign": "yes"}, "antipolar orthorhombic (Pbca)": {"r²SCAN+rVV10": -16.4, "r²SCAN": -13.4, "PBEsol": -13.5, "LDA": -14.8, "HSE06": -11.5, "methods_agree_on_the_sign": "yes"}, "tetragonal (P4₂/nmc)": {"r²SCAN+rVV10": -5.1, "r²SCAN": -2.0, "PBEsol": -4.6, "LDA": -13.5, "HSE06": -4.5, "methods_agree_on_the_sign": "too close to tell"}, "best-oriented polar": {"r²SCAN+rVV10": 0.0, "r²SCAN": 0.0, "PBEsol": 0.0, "LDA": 0.0, "HSE06": 0.0, "methods_agree_on_the_sign": "too close to tell"}}, "lowest_of_these": {"r²SCAN+rVV10": "monoclinic", "r²SCAN": "monoclinic", "PBEsol": "monoclinic", "LDA": "monoclinic", "HSE06": "monoclinic"}, "changes": {"from": "Hf0.5Zr0.5O2 with Ca on 6.25% of the cation sites and compensating vacancies on 3.12% of the O sites, stress-free", "the monoclinic (P2₁/c) phase's energy over that of the polar phase in the film's named orientation, in meV per formula unit": {"r²SCAN+rVV10": 5.3, "r²SCAN": 7.7, "PBEsol": 6.4, "LDA": 5.4, "HSE06": 11.0, "methods_agree_on_the_sign": "yes"}, "the antipolar orthorhombic (Pbca) phase's energy over that of the polar phase in the film's named orientation, in meV per formula unit": {"r²SCAN+rVV10": 1.5, "r²SCAN": 1.4, "PBEsol": 1.3, "LDA": 1.4, "HSE06": 0.4, "methods_agree_on_the_sign": "too close to tell"}, "the tetragonal (P4₂/nmc) phase's energy over that of the polar phase in the film's named orientation, in meV per formula unit": {"r²SCAN+rVV10": 15.2, "r²SCAN": 14.2, "PBEsol": 14.4, "LDA": 15.9, "HSE06": 13.5, "methods_agree_on_the_sign": "yes", "note": "In the other case the tetragonal cell has lost many of its eighth bonds."}, "the polar phase's gap, in eV": {"r²SCAN+rVV10": 0.0, "r²SCAN": 0.0, "PBEsol": 0.0, "LDA": 0.0, "HSE06": 0.0, "methods_agree_on_the_sign": "too close to tell"}, "the polar phase's last filled and first empty levels, in eV": {"HSE06": [0.0, 0.0]}}, "phases": {"polar orthorhombic (Pca2₁)": {"search": "PET-MAD relaxed 17 starts, of which 17 kept this phase, and r²SCAN+rVV10 refined 1.", "r²SCAN+rVV10": {"a_b_c_A": [5.257, 5.045, 5.104], "angles_deg": [89.8, 90.1, 90.0], "volume_per_cation_site_A3": 33.84, "by_element": {"Ca": {"coordination": 5.9, "bond_A": 2.308, "bader_charge_e": 1.58}, "Hf": {"coordination": 6.6, "bond_A": 2.125, "bader_charge_e": 2.72}, "Zr": {"coordination": 6.5, "bond_A": 2.139, "bader_charge_e": 2.68}, "O": {"coordination": 3.4, "bond_A": 2.136, "bader_charge_e": -1.36}}, "mean_anion_shifts_from_fluorite_A": {"tetragonal_along_a": 0.335, "polar_along_c": 0.264, "antipolar_along_c": 0.261}, "mean_stress_in_the_plane_GPa": 0.0, "rms_shift_from_the_pure_phase_A": 0.12}, "r²SCAN": {"a_b_c_A": [5.272, 5.056, 5.118], "angles_deg": [89.7, 90.1, 90.0]}, "PBEsol": {"a_b_c_A": [5.249, 5.039, 5.097], "angles_deg": [89.7, 90.0, 90.0]}, "LDA": {"a_b_c_A": [5.201, 5.002, 5.055], "angles_deg": [89.7, 90.1, 90.0]}, "gap_eV": {"r²SCAN+rVV10": 3.95, "r²SCAN": 4.03, "PBEsol": 3.55, "LDA": 3.52, "HSE06": 5.09}, "lowest_sites_found": [{"what": "anion vacancy", "bonded_sites": ["Ca", "Hf", "Zr"], "nearest_dopant_A": 2.0, "nearest_vacancy_A": 6.9}, {"what": "anion vacancy", "bonded_sites": ["Ca", "Hf", "Zr"], "nearest_dopant_A": 2.0, "nearest_vacancy_A": 6.9}]}, "monoclinic (P2₁/c)": {"search": "PET-MAD relaxed 19 starts, of which 19 kept this phase, and r²SCAN+rVV10 refined 2.", "r²SCAN+rVV10": {"a_b_c_A": [5.257, 5.045, 5.289], "angles_deg": [98.6, 90.0, 90.0], "volume_per_cation_site_A3": 34.68, "by_element": {"Ca": {"coordination": 5.8, "bond_A": 2.279, "bader_charge_e": 1.58}, "Hf": {"coordination": 6.6, "bond_A": 2.12, "bader_charge_e": 2.71}, "Zr": {"coordination": 6.5, "bond_A": 2.132, "bader_charge_e": 2.67}, "O": {"coordination": 3.4, "bond_A": 2.131, "bader_charge_e": -1.35}}, "mean_stress_in_the_plane_GPa": -1.2}, "r²SCAN": {"a_b_c_A": [5.272, 5.056, 5.318], "angles_deg": [98.7, 90.0, 90.0]}, "PBEsol": {"a_b_c_A": [5.249, 5.039, 5.296], "angles_deg": [98.9, 90.0, 90.0]}, "LDA": {"a_b_c_A": [5.201, 5.002, 5.246], "angles_deg": [98.9, 90.0, 90.0]}, "gap_eV": {"r²SCAN+rVV10": 4.2, "r²SCAN": 4.27, "PBEsol": 3.76, "LDA": 3.72, "HSE06": 5.33}, "last_filled_and_first_empty_levels'_shifts_from_the_polar_phase_eV": {"HSE06": [-0.07, 0.17]}, "lowest_sites_found": [{"what": "anion vacancy", "bonded_sites": ["Ca", "Hf", "Zr"], "nearest_dopant_A": 2.1, "nearest_vacancy_A": 7.5}, {"what": "anion vacancy", "bonded_sites": ["Ca", "Hf", "Zr"], "nearest_dopant_A": 2.1, "nearest_vacancy_A": 7.5}]}, "antipolar orthorhombic (Pbca)": {"search": "PET-MAD relaxed 18 starts, of which 18 kept this phase, and r²SCAN+rVV10 refined 2.", "r²SCAN+rVV10": {"a_b_c_A": [5.257, 5.045, 5.093], "angles_deg": [90.0, 89.9, 90.0], "volume_per_cation_site_A3": 33.77, "by_element": {"Ca": {"coordination": 5.8, "bond_A": 2.315, "bader_charge_e": 1.59}, "Hf": {"coordination": 6.6, "bond_A": 2.126, "bader_charge_e": 2.72}, "Zr": {"coordination": 6.6, "bond_A": 2.147, "bader_charge_e": 2.68}, "O": {"coordination": 3.4, "bond_A": 2.14, "bader_charge_e": -1.36}}, "mean_stress_in_the_plane_GPa": 1.4}, "r²SCAN": {"a_b_c_A": [5.272, 5.056, 5.107], "angles_deg": [90.0, 89.9, 90.0]}, "PBEsol": {"a_b_c_A": [5.249, 5.039, 5.087], "angles_deg": [90.0, 89.9, 90.0]}, "LDA": {"a_b_c_A": [5.201, 5.002, 5.044], "angles_deg": [90.0, 89.9, 90.0]}, "gap_eV": {"r²SCAN+rVV10": 4.13, "r²SCAN": 4.2, "PBEsol": 3.69, "LDA": 3.65, "HSE06": 5.27}, "last_filled_and_first_empty_levels'_shifts_from_the_polar_phase_eV": {"HSE06": [-0.11, 0.07]}, "lowest_sites_found": [{"what": "anion vacancy", "bonded_sites": ["Ca", "Hf", "Zr"], "nearest_dopant_A": 2.0, "nearest_vacancy_A": 6.6}, {"what": "anion vacancy", "bonded_sites": ["Ca", "Hf", "Hf"], "nearest_dopant_A": 2.0, "nearest_vacancy_A": 6.6}]}, "tetragonal (P4₂/nmc)": {"search": "PET-MAD relaxed 18 starts, of which 18 kept this phase, and r²SCAN+rVV10 refined 3.", "r²SCAN+rVV10": {"a_b_c_A": [5.257, 5.045, 5.09], "angles_deg": [90.0, 89.8, 90.0], "volume_per_cation_site_A3": 33.75, "by_element": {"Ca": {"coordination": 6.6, "bond_A": 2.363, "bader_charge_e": 1.6}, "Hf": {"coordination": 6.5, "bond_A": 2.124, "bader_charge_e": 2.73}, "Zr": {"coordination": 6.7, "bond_A": 2.155, "bader_charge_e": 2.69}, "O": {"coordination": 3.4, "bond_A": 2.146, "bader_charge_e": -1.36}}, "mean_stress_in_the_plane_GPa": 1.2, "rms_shift_from_the_pure_phase_A": 0.31, "share_of_Hf_and_Zr_with_eight_bonds_of_those_that_vacancies_allow": 0.44}, "r²SCAN": {"a_b_c_A": [5.272, 5.056, 5.103], "angles_deg": [89.9, 89.8, 90.0]}, "PBEsol": {"a_b_c_A": [5.249, 5.039, 5.081], "angles_deg": [90.0, 89.7, 90.0]}, "LDA": {"a_b_c_A": [5.201, 5.002, 5.037], "angles_deg": [90.0, 89.7, 90.0]}, "gap_eV": {"r²SCAN+rVV10": 4.47, "r²SCAN": 4.48, "PBEsol": 3.96, "LDA": 3.96, "HSE06": 5.62}, "last_filled_and_first_empty_levels'_shifts_from_the_polar_phase_eV": {"HSE06": [-0.03, 0.5]}, "lowest_sites_found": [{"what": "anion vacancy", "bonded_sites": ["Ca", "Hf", "Zr", "Zr"], "nearest_dopant_A": 2.1, "nearest_vacancy_A": 3.3}, {"what": "anion vacancy", "bonded_sites": ["Ca", "Hf", "Hf", "Zr"], "nearest_dopant_A": 2.1, "nearest_vacancy_A": 3.3}]}, "best-oriented polar": {"search": "PET-MAD relaxed 19 starts, of which 19 kept this phase, and r²SCAN+rVV10 refined 2.", "r²SCAN+rVV10": {"a_b_c_A": [5.257, 5.045, 5.104], "angles_deg": [89.8, 90.1, 90.0], "volume_per_cation_site_A3": 33.84, "by_element": {"Ca": {"coordination": 5.9, "bond_A": 2.308, "bader_charge_e": 1.58}, "Hf": {"coordination": 6.6, "bond_A": 2.125, "bader_charge_e": 2.72}, "Zr": {"coordination": 6.5, "bond_A": 2.139, "bader_charge_e": 2.68}, "O": {"coordination": 3.4, "bond_A": 2.136, "bader_charge_e": -1.36}}, "mean_stress_in_the_plane_GPa": 0.0}, "r²SCAN": {"a_b_c_A": [5.272, 5.056, 5.118], "angles_deg": [89.7, 90.1, 90.0]}, "PBEsol": {"a_b_c_A": [5.249, 5.039, 5.097], "angles_deg": [89.7, 90.0, 90.0]}, "LDA": {"a_b_c_A": [5.201, 5.002, 5.055], "angles_deg": [89.7, 90.1, 90.0]}, "gap_eV": {"r²SCAN+rVV10": 3.95, "r²SCAN": 4.03, "PBEsol": 3.55, "LDA": 3.52, "HSE06": 5.09}, "last_filled_and_first_empty_levels'_shifts_from_the_polar_phase_eV": {"HSE06": [0.0, 0.0]}}, "non-polar orthorhombic (Pbcn)": {"not_found": "It wasn't found without stress, so it wasn't tried as a film."}}, "r²SCAN+rVV10_structure_of_the_polar_phase": {"cell_A": [[10.513, 0.0, 0.0], [0.0, 10.09, 0.0], [-0.01, 0.043, 10.208]], "fractional_positions": {"Ca": "0.0117 0.0065 0.0095; 0.2377 0.5103 0.2543", "Hf": "0.0174 0.0111 0.4960; 0.9814 0.2420 0.7499; 0.0196 0.5072 0.4977; 0.9878 0.7412 0.2524; 0.2654 0.2409 0.5026; 0.2681 0.7426 0.4971; 0.5008 0.2363 0.2613; 0.4849 0.2412 0.7504; 0.5083 0.5079 0.9978; 0.5137 0.5127 0.4977; 0.4811 0.7418 0.2493; 0.7358 0.0115 0.7489; 0.7664 0.2430 0.9994; 0.7690 0.2420 0.5012; 0.7478 0.7365 0.0098", "Zr": "0.9851 0.2460 0.2487; 0.0145 0.5140 0.0041; 0.9910 0.7338 0.7333; 0.2343 0.0130 0.2537; 0.2304 0.0054 0.7463; 0.2570 0.2333 0.9821; 0.2341 0.5062 0.7494; 0.2643 0.7433 0.9981; 0.5153 0.0106 0.0034; 0.5170 0.0073 0.5018; 0.4835 0.7422 0.7488; 0.7443 0.0093 0.2461; 0.7337 0.5085 0.2544; 0.7329 0.5080 0.7529; 0.7656 0.7443 0.5015", "O": "0.1436 0.1558 0.1296; 0.1184 0.1510 0.3768; 0.1310 0.1446 0.6226; 0.1205 0.1529 0.8663; 0.0618 0.4101 0.1733; 0.1779 0.4064 0.4473; 0.0633 0.4127 0.6847; 0.1863 0.4148 0.9387; 0.1208 0.6648 0.1174; 0.1157 0.6515 0.3797; 0.1358 0.6442 0.6218; 0.1122 0.6418 0.8690; 0.0716 0.9154 0.2099; 0.1894 0.9182 0.4413; 0.0630 0.9099 0.6767; 0.1770 0.8992 0.9150; 0.3879 0.1387 0.1255; 0.3723 0.1115 0.3750; 0.3862 0.1082 0.6248; 0.3668 0.0998 0.8733; 0.4235 0.3495 0.4160; 0.3162 0.3366 0.6827; 0.4278 0.3419 0.9264; 0.3868 0.6151 0.1192; 0.3754 0.6169 0.3796; 0.3828 0.6044 0.6248; 0.3637 0.6081 0.8730; 0.3260 0.8558 0.1694; 0.4325 0.8483 0.4227; 0.3195 0.8405 0.6747; 0.4382 0.8443 0.9257; 0.6375 0.1436 0.1278; 0.6242 0.1424 0.3786; 0.6348 0.1478 0.6274; 0.6135 0.1444 0.8783; 0.5453 0.4081 0.1763; 0.6740 0.4044 0.4264; 0.5656 0.4104 0.6794; 0.6803 0.4133 0.9313; 0.6285 0.6398 0.1298; 0.6168 0.6471 0.3769; 0.6341 0.6428 0.6270; 0.6112 0.6437 0.8783; 0.5776 0.9051 0.1744; 0.6857 0.9092 0.4257; 0.5708 0.9090 0.6770; 0.6952 0.9104 0.9274; 0.8794 0.1208 0.1295; 0.8693 0.1066 0.3773; 0.8843 0.1072 0.6231; 0.8602 0.1152 0.8697; 0.8085 0.3461 0.1771; 0.9267 0.3459 0.4266; 0.8144 0.3431 0.6760; 0.9261 0.3529 0.9216; 0.8752 0.6074 0.1262; 0.8655 0.6084 0.3750; 0.8843 0.6023 0.6246; 0.8662 0.6446 0.8787; 0.8341 0.8515 0.1549; 0.9320 0.8417 0.4320; 0.8209 0.8430 0.6839"}}, "notes_on_the_results": {"doubts": ["The cell that is listed as tetragonal is so only on average. It has distorted with the cell's own period, and only 44% of the Hf and Zr that could have eight bonds keep them. An undistorted tetragonal phase would lie higher."]}, "run_times": ["one phase's search with PET-MAD, and its r²SCAN+rVV10 relaxations in our DFT code, 5 runs (94 atoms): 961 to 2,939 s each on 4 vCPUs (AMD EPYC).", "one phase's search with PET-MAD, and its r²SCAN+rVV10 relaxations in our DFT code, 5 runs (94 atoms): 1,600 to 6,716 s each on 8 vCPUs (AMD EPYC).", "tighter r²SCAN+rVV10 relaxations of the phases in our DFT code, 6 runs (94 atoms): 78 to 196 s each on 8 vCPUs (AMD EPYC 9755, Intel Xeon).", "one phase's r²SCAN+rVV10 relaxations in our DFT code as a clamped film, with starts and steps from PET-MAD, 5 runs (94 atoms): 206 to 512 s each on 8 vCPUs (AMD EPYC 9755, Intel Xeon).", "r²SCAN+rVV10 single points in our DFT code, with a search for lower electronic states and Bader charges (94 atoms): 2,272 s on 8 vCPUs (AMD EPYC 9755).", "the phases, bands and saddle relaxed again in r²SCAN, in our DFT code, with steps from PET-MAD (94 atoms): 2,053 s on 8 vCPUs (AMD EPYC 9755).", "tighter r²SCAN relaxations of the phases in our DFT code (94 atoms): 429 s on 8 vCPUs (AMD EPYC 9755).", "r²SCAN single points in our DFT code, with a search for lower electronic states (94 atoms): 835 s on 8 vCPUs (AMD EPYC 9755).", "the phases, bands and saddle relaxed again in PBEsol, in our DFT code, with steps from PET-MAD (94 atoms): 1,565 s on 8 vCPUs (AMD EPYC 9755).", "tighter PBEsol relaxations of the phases in our DFT code (94 atoms): 195 s on 8 vCPUs (AMD EPYC 9755).", "PBEsol single points in our DFT code, with a search for lower electronic states (94 atoms): 292 s on 8 vCPUs (AMD EPYC 9755).", "the phases, bands and saddle relaxed again in LDA, in our DFT code, with steps from PET-MAD (94 atoms): 1,621 s on 8 vCPUs (AMD EPYC 9755).", "tighter LDA relaxations of the phases in our DFT code (94 atoms): 291 s on 8 vCPUs (AMD EPYC 9755).", "LDA single points in our DFT code, with a search for lower electronic states (94 atoms): 225 s on 8 vCPUs (AMD EPYC 9755).", "HSE06 single points in our DFT code, with a search for lower electronic states, 2 runs (94 atoms): 14 to 73 s each on one H100."]}